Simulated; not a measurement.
{"formula": "Cu2PdGa", "space_group": "P4/mmm", "property": "electric field gradients and quadrupole couplings", "method": {"name": "r²SCAN", "program": "our DFT code", "known_error": "In our tests on 74 crystals, 83 quadrupole couplings of various elements lay typically 10% from the measured ones, and within 25% four times in five, though small ones can be far off."}, "notes": ["The gradients are for atoms at rest. Vzz is the tensor's principal value of largest size. A coupling is the size of eQVzz/h, for the isotope's tabulated quadrupole moment Q (Stone, IAEA, INDC(NDS)-0833, 2021).", "The gradient at Pd is what is left of large parts that cancel. In our repeats of gradients over 0.3 × 10²¹ V/m² that passed our other checks, our DFT code's and VASP's sizes differed by over a quarter at 3 of 36 sites of Pd and 12 of 55 of Pt."], "caution": "Some of these results are doubtful; see the notes after them.", "values": {"sites": {"Cu": {"Vzz_1e21_V_per_m2": -3.79, "asymmetry": 0.62, "Vzz_axis": "at right angles to c", "isotope": "63Cu", "quadrupole_coupling_size_MHz": 20.2, "highest_NQR_line_MHz": 10.7}, "Pd": {"Vzz_1e21_V_per_m2": -6.56, "asymmetry": 0.0, "isotope": "105Pd", "quadrupole_coupling_size_MHz": 105, "highest_NQR_line_MHz": 31.4}, "Ga": {"Vzz_1e21_V_per_m2": 2.1, "asymmetry": 0.0, "isotope": "69Ga", "quadrupole_coupling_size_MHz": 8.68, "highest_NQR_line_MHz": 4.34}}}, "structure": {"cell": {"a": 3.686, "c": 3.829}, "sites": [["Cu", "2e", 0, 0.5, 0.5], ["Pd", "1a", 0, 0, 0], ["Ga", "1c", 0.5, 0.5, 0]], "relaxed_in": "r²SCAN", "starting_structure": "a calculated one, made by putting other elements into a structure from the Materials Project or the Crystallography Open Database and relaxing it with the learned potential PET-OMat"}, "ground_state": {"method": "r²SCAN", "program": "our DFT code", "energy_above_hull_meV_per_atom": 42, "magnetic_order": "none"}, "notes_on_the_results": {"notes": ["By Löwdin's projections, Cu's d orbitals hold 9.75 electrons, and dxy + dx²−y² − (dxz + dyz)/2 − dz² is −0.03, with z along the axis of Vzz. These counts move charge from anions to cations, so they compare only between sites with like neighbours, and to about 0.03 electron. A positive imbalance makes Vzz more positive, but uneven p orbitals, which aren't counted, often outweigh it.", "At Pd and Ga, a coarser mesh of k-points may change the gradient by up to a quarter, or by 0.04 × 10²¹ V/m² where it is small."]}, "run_times": {"this_property": ["Our DFT code, r²SCAN single point with electric field gradients (4 atoms, 18,900 k-points): 18 s on 16 vCPUs (AMD EPYC).", "Our DFT code, r²SCAN single point with electric field gradients (4 atoms, 7,260 k-points): 33 s on 4 vCPUs (AMD EPYC).", "Our DFT code, r²SCAN single point (4 atoms, 3,888 k-points): 27 s on 4 vCPUs (AMD EPYC).", "Together these used 8.8 vCPU-minutes."]}}